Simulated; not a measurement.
{"formula": "WO2(SeO3)", "space_group": "Cc", "property": "dielectric response", "method": {"name": "r²SCAN perturbation theory, at 0 K", "program": "dft", "known_error": "In our tests against measurements, in r²SCAN, electronic permittivities under 5, in transition metals' compounds, were typically 10% off (4 crystals), and static ones from 20 to 40 were 16% off (20, mostly measured at room temperature)."}, "notes": ["The indices and the reflectance, at normal incidence, hold well below the gap and above the vibrations, and the polarisability is by Clausius and Mossotti's relation. A single permittivity is a mean over directions, and the single index and the reflectance follow from the mean electronic permittivity. The principal indices are listed lowest first, and the birefringence is their spread.", "Tensors have x along a and y in the plane of a and b, and a Born tensor is that of the atom at its site's listed position, with a row for each direction of the field. An element's sites are numbered in the structure's order.", "The listed frequencies are harmonic, at Γ and transverse, with each degenerate set given once. Stability away from Γ wasn't calculated.", "The static permittivity is for a cell that keeps its shape, so it leaves out any part from a piezoelectric strain.", "The values leave out spin–orbit coupling.", "The remaining notes are on the crystal's structure and ground state.", "The gap in r²SCAN is typically 20 to 30% too narrow, by our tests."], "caution": "Some of these results are doubtful; see the notes after them.", "values": {"static_permittivity": 29.8, "electronic_permittivity": 4.42, "ionic_permittivity": 25.4, "refractive_index": 2.1, "principal_refractive_indices": [1.973, 2.016, 2.303], "birefringence": 0.33, "reflectance_below_the_gap": 0.126, "electronic_polarisability_Å3_per_formula_unit": 12.4, "static_permittivity_tensor": [[14.4, 0, -18.3], [0, 13.0, 0], [-18.3, 0, 62.1]], "electronic_permittivity_tensor": [[3.99, 0, -0.35], [0, 4.06, 0], [-0.35, 0, 5.21]], "born_charges_e": [{"site": "W", "mean": 7.43, "tensor": [[5.85, -0.76, -1.56], [-0.68, 6.44, 0.38], [-0.96, 0.75, 9.98]]}, {"site": "Se", "mean": 3.83, "tensor": [[3.74, 0.43, 0.38], [0.96, 3.57, 0.69], [-0.11, 0.65, 4.19]]}, {"site": "O1", "mean": -2.54, "tensor": [[-0.96, 0.24, 0.3], [0.19, -3.66, -1.03], [0.61, -2.42, -3.01]]}, {"site": "O2", "mean": -1.39, "tensor": [[-2.33, -0.17, -0.68], [-0.46, -0.73, -0.21], [-0.68, -0.01, -1.13]]}, {"site": "O3", "mean": -1.93, "tensor": [[-3.48, -0.13, -1.16], [-1.22, -0.87, -0.61], [-1.24, -0.04, -1.44]]}, {"site": "O4", "mean": -2.33, "tensor": [[-1.34, 1.13, 0.78], [0.37, -3.63, -0.85], [0.51, -1.53, -2.02]]}, {"site": "O5", "mean": -3.06, "tensor": [[-1.48, -0.12, 1.94], [-0.07, -1.13, 0.06], [1.88, 0.06, -6.57]]}], "infrared_active_frequencies_cm-1": [54, 60, 94, 100, 105, 124, 146, 157, 167, 185, 209, 221, 234, 252, 265, 279, 295, 322, 345, 360, 364, 369, 373, 383, 395, 433, 435, 470, 482, 502, 590, 590, 685, 719, 861, 887, 933, 1019, 1029], "permittivity_that_each_adds": [6.71, 0.01, 0.37, 0.09, 4.63, 2.55, 0.16, 2.35, 0.01, 1.13, 0.03, 0.26, 0.98, 0.24, 0.92, 0.18, 0.21, 0.01, 0.23, 0.44, 0.21, 0.31, 0.01, 0.0, 0.0, 0.01, 0.05, 0.04, 0.74, 1.23, 0.07, 0.38, 0.43, 0.18, 0.02, 0.2, 0.0, 0.03, 0.0], "other_optical_frequencies_cm-1": [], "highest_polar_longitudinal_frequency_cm-1": 1043}, "structure": {"cell": {"a": 8.623, "b": 6.612, "c": 7.29, "beta": 110}, "sites": [["W", "4a", 0, 0.0064, 0], ["Se", "4a", 0.0294, 0.4428, 0.2886], ["O", "4a", 0.0097, 0.2861, 0.087], ["O", "4a", 0.2076, 0.0254, 0.577], ["O", "4a", 0.229, 0.4341, 0.4119], ["O", "4a", 0.4479, 0.2241, 0.9196], ["O", "4a", 0.4664, 0.4268, 0.2411]], "relaxed_in": "r²SCAN", "starting_structure": "a calculated one from the Alexandria database"}, "ground_state": {"method": "r²SCAN", "program": "dft", "energy_above_hull_meV_per_atom": 45, "magnetic_order": "none"}, "notes_on_the_results": {"notes": ["The k-mesh may be coarse for the vibrations. It wasn't refined further, since a small error in their forces would change the static permittivity by under 4%.", "Of the 25.4 that the ions add to the mean permittivity, 6.71 comes from the vibration at 54 cm⁻¹ (kinetic energy 63% W, 26% Se and 11% O), 4.63 from that at 105 cm⁻¹ (64% O, 25% W and 11% Se) and 2.55 from that at 124 cm⁻¹ (63% O, 22% Se and 15% W). The polar vibrations' mean frequency, weighted by what each adds and taken over inverse squares, is 91 cm⁻¹.", "The lowest optical vibration's kinetic energy is 63% W, 26% Se and 11% O, and the highest one's 95% O."]}, "run_times": {"this_property": ["r²SCAN DFPT Γ-point phonons, permittivity and Born charges with their ground state (14 atoms, 75 k-points, further k-points of its own for the field's response): 30 s on 16 vCPUs (AMD EPYC)."]}}